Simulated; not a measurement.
{"formula": "MnV2O6", "space_group": "C2/c", "property": "band gap and magnetic moments under pressure", "method": {"name": "r²SCAN+U (U = 1.7 eV on Mn and 1 eV on V), from cells of slightly less and more volume with the shape and atoms relaxed, at 0 K", "program": "dft", "known_error": "In our tests of r²SCAN on nine mostly stiff crystals without moments, the gap's dE/d ln V was on average 1.0 eV from the measured one and its dE/dP 7 meV per GPa, though a soft crystal's error per GPa can be many times that, and those tests say nothing of a magnet's slopes."}, "notes": ["The remaining notes are on the crystal's structure and ground state.", "In our tests on oxides of divalent Mn or Ni, the gap in r²SCAN with a U was mostly too narrow, by up to 1.8 eV.", "r²SCAN+U can choose the wrong magnetic order, or give one to a crystal that really has none."], "values": {"gap_slope_with_pressure_meV_per_GPa": -68.2, "gap_slope_with_log_volume_eV": 3.64, "least_direct_gap_slope_with_log_volume_eV": 4.01, "log_moment_slope_with_log_volume": -0.11, "hydrostatic_bulk_modulus_GPa": 53.3}, "structure": {"cell": {"a": 10.136, "b": 9.138, "c": 5.835, "beta": 110.81}, "sites": [["Mn", "4e", 0, 0.0896, 0.25], ["V", "8f", 0.2016, 0.4116, 0.244], ["O", "8f", 0.1206, 0.0765, 0.641], ["O", "8f", 0.1393, 0.4952, 0.9514], ["O", "8f", 0.1487, 0.24, 0.2211]], "relaxed_in": "r²SCAN+U (U = 1.7 eV on Mn and 1 eV on V)", "starting_structure": "a calculated one from the Materials Project"}, "ground_state": {"method": "r²SCAN+U", "program": "dft", "energy_above_hull_meV_per_atom": 0, "band_gap_eV": 1.76, "magnetic_order": "ferromagnetic"}, "notes_on_the_results": {"notes": ["With 2% less and more volume (steps of 0.02 in ln V), and the shape and atoms relaxed, in the same magnetic order, the pressure changes by +1.11 and −1.03 GPa, which is a bulk modulus of 53.3 GPa. Each 1% of volume changes a by 0.28%, b by 0.45% and c by 0.23%, and the angles too.", "The r²SCAN+U gap changes by −70 meV when squeezed and by +75 meV when stretched, so dE/d ln V is 3.64 eV and dE/dP is −68.2 meV per GPa.", "The least direct gap changes by −78 meV when squeezed and by +83 meV when stretched, so its dE/d ln V is 4.01 eV and its dE/dP is −75.1 meV per GPa.", "The integral of the spin density's size, which is 0.58 μB per atom, changes by +0.21% when squeezed and by −0.22% when stretched, so d ln m/d ln V is −0.11. The net moment doesn't change."]}, "run_times": {"this_property": ["r²SCAN+U relaxation in a fixed cell, 9 runs (18 atoms, 144 k-points, spin-polarised): from 21 s (4 steps) to 1.8 min (6 steps) on 16 vCPUs, summing to 8.1 min.", "r²SCAN+U single point with band energies, 3 runs (18 atoms, 144 k-points, spin-polarised): from 20 s (bands at 62 k-points) to 25 s (bands at 64 k-points) on 16 vCPUs (Intel Xeon), summing to 68 s.", "Together these used 2.4 vCPU-hours."]}}